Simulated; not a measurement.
{"formula": "YOF", "space_group": "R-3m", "property": "point defect", "of": {"defect": "interstitial H"}, "method": {"name": "DD-RSH-CAM supercell at one k-point, with the atoms relaxed from where r²SCAN left them after a search in PBEsol, and corrected for its size, with r²SCAN's changes of energy in a larger supercell of 132 atoms", "program": "VASP 6.6.1, with our DFT code for the band gap and the permittivities, and pydefect 0.10.1 for the correction", "known_error": "Hydrogen's levels were 0.13 eV from measured ones on average in eight semiconductors, though in wide gaps it came out deep where a shallow state is also seen; those tests had no larger supercell and no relaxation in the hybrid."}, "notes": ["Charges from +1 to −1 were calculated, in a supercell of 66 atoms whose images lie 10.0 Å apart. There, at one mean-value k-point, away from Γ, VASP relaxed 13 defect structures with PBEsol, and then, with r²SCAN, the best at each charge that the defect held. A relaxation stops, often at its first step in the second functional, once it is predicted to gain under 4 meV more in the first or 8 meV in the second, and that gain is counted. One that runs out of steps may have up to 50 meV left. The size correction (after Kumagai and Oba) uses a static permittivity of 11.7 to 12.5 by axis.", "VASP then relaxed the perfect cell and three of the defect's structures in DD-RSH-CAM, on the same lattice. The perfect cell's atoms moved by up to 0.02 Å, which gained 0.03 eV, and the defect's structures were given the same moves beforehand. The valence-band top is the perfect cell's highest level, moved by r²SCAN's step from its k-point to the true top, and the gap of 8.5 eV is DD-RSH-CAM's by our DFT code. DD-RSH-CAM's share of exact exchange falls from 100% at short range to 31% at long range, which is the inverse of the crystal's electronic permittivity, and is half way between at 0.3 Å.", "Only its likeliest places were calculated, so a lower one may have been missed. Only the nearest neighbours are listed, so longer bonds may be left out.", "In our tests on nine oxides of Zn, Cd or main-group metals, DD-RSH-CAM's gap was always wider than the measured one, by 0.7 eV on average. So this gap may be too wide, and levels may lie nearer one edge or both than is given.", "The remaining notes are on the crystal's structure and ground state.", "The gap in r²SCAN is typically 20 to 30% too narrow, by our tests."], "structure": {"cell": {"a": 3.797, "c": 18.905}, "sites": [["Y", "6c", 0, 0, 0.2415], ["O", "6c", 0, 0, 0.1213], ["F", "6c", 0, 0, 0.3696]], "relaxed_in": "r²SCAN", "starting_structure": "a measured one from the Crystallography Open Database"}, "values": {"host_band_gap_eV": 8.53, "stable_charges": [1, -1], "transition_levels": [{"charges": "+1/-1", "above_valence_band_eV": 5.28, "below_conduction_band_eV": 3.26}]}, "ground_state": {"method": "r²SCAN", "program": "our DFT code", "energy_above_hull_meV_per_atom": 0, "magnetic_order": "none"}, "notes_on_the_results": {"notes": ["With r²SCAN, VASP also relaxed the states that are stable or nearly so in a larger supercell, of 132 atoms whose images lie 12.8 Å apart, and corrected them likewise. That changed their energies by +0.02 eV at +1, 0.00 eV at 0 and 0.00 eV at −1. DD-RSH-CAM wasn't run in that cell, and its energies at those charges are given the same changes.", "As the Fermi level rises through the gap, the defect's charge goes from +1 to −1. (+1/−1) lies 5.28 eV above the valence-band top and 3.26 eV below the conduction-band bottom. It takes more than one electron at once (negative U), and there the charge 0 lies 1.34 eV higher.", "Counting from the valence-band top, the study from r²SCAN's energies, in HSE06's gap of 6.6 eV, has (+1/−1) at 3.88 eV. That puts (+1/−1) 2.76 eV below HSE06's conduction-band bottom.", "At a charge of +1, it has 1 O at 0.96 Å. At a charge of −1, it has 6 O at 2.44 to 2.48 Å, 6 Y at 2.50 to 2.54 Å and 2 F at 2.51 Å.", "The defect's own relaxation in DD-RSH-CAM gained 0.03 eV at +1, 0.01 eV at 0 and 0.01 eV at −1.", "From H₂ gas at 1000 K and 1 bar, whatever else that would form, H⁺ costs −3.35 eV with the Fermi level at the valence-band top."]}, "run_times": {"this_property": ["Our DFT code, r²SCAN DFPT permittivity and Born charges with their ground state (6 atoms, 108 k-points, 108-point k-mesh for the density and further k-points of its own for the field's response): 13 s on 4 vCPUs (Intel Xeon Platinum 8375C).", "Our DFT code, RPA@r²SCAN dielectric matrix at one q-point with its ground state (6 atoms, 4 k-points, 706 empty bands, 150 eV screening cutoff): 6 s on 4 vCPUs (Intel Xeon).", "Our DFT code, DD-RSH-CAM single point (6 atoms, 64 k-points): 18 s on 16 vCPUs (AMD EPYC).", "Our DFT code, DD-RSH-CAM's screened stand-in single point with band energies (6 atoms, 64 k-points, bands at 4 k-points): 10 s on 16 vCPUs (AMD EPYC).", "Our DFT code, r²SCAN single point (6 atoms, 108 k-points): 3 s on 4 vCPUs (AMD EPYC).", "Our DFT code, HSE06 single point with band energies (6 atoms, 64 k-points, bands at 4 k-points): 24 s on 16 vCPUs (Intel Xeon).", "Our DFT code, r²SCAN single point with band energies (6 atoms, 256 k-points, bands at 4 k-points): 3 s on 4 vCPUs (AMD EPYC).", "Our DFT code, r²SCAN DFPT Γ-point phonons, permittivity and Born charges with their ground state (6 atoms, 108 k-points, 108-point k-mesh for the density and further k-points of its own for the field's response): 9 s on 4 vCPUs (AMD EPYC).", "pydefect, finite-size charge corrections, 17 runs: 2 s each on 4 vCPUs (Intel Xeon), summing to 34 s.", "Its runs, timed or not, include those on the perfect crystal, and the semilocal search for the defect's structures."]}}